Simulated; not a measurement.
{"formula": "V3OF11", "space_group": "P1", "property": "magnetic ordering temperature, exchange couplings and magnons", "method": {"name": "r²SCAN+U+rVV10 (U = 1 eV on V) fit to collinear orders' energies, with a classical Monte Carlo", "program": "The DFT code and UppASD 6.0.2", "known_error": "On oxides and fluorides with a U it was mostly too low, and came within a quarter of the measured ordering temperature for 7 of 9 in our first test but only 1 of 11 in a second, where it gave 0.1 to 2 times the measured one, and it was far too high for a ferromagnetic iodide."}, "notes": ["These values belong to the calculated collinear order, which may well not be the real one, and another order would have others.", "The couplings are from the energies of collinear orders, with the relaxed crystal held. 23 runs were made, in cells of up to 60 atoms. The k-meshes have 16 to 32 points.", "The Curie–Weiss temperature is much rougher than an ordering temperature, and can have the wrong sign where couplings compete.", "A coupling's neighbours are the number of such pairs that an atom of its first site has, on average.", "With the same couplings, quantum spins S would have mean-field and Curie–Weiss temperatures (S + 1)/S times as large as these classical ones.", "With a U the couplings and magnons may still be too strong. Classical spins order too low, which can hide that in the temperature.", "An element's sites are numbered as they come in the structure.", "The remaining notes are on the crystal's structure and ground state.", "In our tests on five chlorides and bromides, the gap in r²SCAN with a U was up to 1.5 eV too narrow. We have tested no fluoride, whose gap may be several eV too narrow.", "r²SCAN+U+rVV10 can choose the wrong magnetic order, or give one to a crystal that really has none.", "A U can give moments to a compound with one d electron that really has none, as it does the metal SrVO₃, and VO₂, whose ions really pair."], "caution": "Some of these results are doubtful; see the notes after them.", "values": {"curie_temperature_K": null, "mean_field_temperature_K": null, "curie_weiss_temperature_K": -14, "model_keeps_the_order": true, "magnon_bandwidth_meV": 15, "mean_spins_with_what_they_induce_μB": {"V1": 1.0, "V2": 1.0, "V5": 1.0, "V6": 1.0}, "chief_couplings": [{"pair": "V2–V5", "distance_Å": 3.64, "neighbours": 1, "spins": "opposed", "J_meV": -1.9}, {"pair": "V2–V5", "distance_Å": 3.64, "neighbours": 1, "spins": "opposed", "J_meV": -1.87}, {"pair": "V2–V5", "distance_Å": 3.64, "neighbours": 1, "spins": "opposed", "J_meV": -1.84}, {"pair": "V2–V5", "distance_Å": 3.64, "neighbours": 1, "spins": "opposed", "J_meV": -1.76}]}, "structure": {"cell": {"a": 4.955, "b": 5.343, "c": 13.874, "alpha": 81.54, "beta": 89.98, "gamma": 89.99}, "sites": [["V", "1a", 0, 0, 0], ["V", "1a", 0.0216, 0.6921, 0.6685], ["V", "1a", 0.0545, 0.3033, 0.3395], ["V", "1a", 0.4862, 0.4706, 0.0063], ["V", "1a", 0.5218, 0.1922, 0.6685], ["V", "1a", 0.5409, 0.8325, 0.3332], ["O", "1a", 0.2216, 0.0464, 0.3691], ["O", "1a", 0.3192, 0.2137, 0.036], ["F", "1a", 0.1434, 0.0523, 0.8852], ["F", "1a", 0.1428, 0.3886, 0.2183], ["F", "1a", 0.1426, 0.7131, 0.5506], ["F", "1a", 0.2113, 0.3772, 0.7029], ["F", "1a", 0.2021, 0.694, 0.0353], ["F", "1a", 0.3385, 0.5267, 0.3687], ["F", "1a", 0.3323, 0.8775, 0.7025], ["F", "1a", 0.4001, 0.2152, 0.5507], ["F", "1a", 0.3987, 0.8848, 0.2183], ["F", "1a", 0.3989, 0.5552, 0.8849], ["F", "1a", 0.6438, 0.1727, 0.786], ["F", "1a", 0.6387, 0.8377, 0.4526], ["F", "1a", 0.6403, 0.5115, 0.1153], ["F", "1a", 0.7115, 0.5076, 0.6339], ["F", "1a", 0.7043, 0.8299, 0.9664], ["F", "1a", 0.736, 0.1565, 0.2998], ["F", "1a", 0.8051, 0.3238, 0.9668], ["F", "1a", 0.8364, 0.662, 0.2995], ["F", "1a", 0.8321, 0.0077, 0.6337], ["F", "1a", 0.8996, 0.3441, 0.4484], ["F", "1a", 0.9009, 0.6718, 0.7861], ["F", "1a", 0.9029, 1.0051, 0.1194]], "relaxed_in": "r²SCAN+U+rVV10 (U = 1 eV on V)", "starting_structure": "a calculated one from the Materials Project"}, "ground_state": {"method": "r²SCAN+U+rVV10", "program": "dft", "energy_above_hull_meV_per_atom": 13, "magnetic_order": "ferrimagnetic", "kind_of_order_is_decided_in_this_method": false}, "notes_on_the_results": {"notes": ["They are fitted to E = −Σ J e·e over pairs of unit vectors, so a positive J favours parallel spins. There are 10 couplings, out to 5.2 Å, which take in those of longer bonds. Of the couplings, 6 are too small to tell from none, and taken as none. The fit has no separate term for 2 bonds within that reach, the shortest at 4.96 Å, so their couplings are either missing or taken in by others. The fit misses the energies by 0.20 meV per spin, where those energies span 4.1 meV per spin. So large a misfit could hide weak couplings that matter, so the results are rough.", "All of one atom's couplings add up to: V1 0.00, V2 +7.37, V5 +7.37, V6 0.00 meV. In such a sum each counts as positive where it favours this order. In the model, parallel spins lie 3.7 meV per spin above this order, with the structure held.", "In the model this order is stable against every small turn, so no spiral, canting or other order lies lower.", "In a classical Monte Carlo (UppASD) it orders at 12 K, against 28 K in mean field. In one direction its order has next to no stiffness, since its layers or chains are hardly coupled or since couplings cancel, and a lone layer or chain of such spins never quite orders. So the Monte Carlo's figure is only an estimate: the temperature at which the order spreads across the finite sample that was simulated, or across one of its layers. Whether and where the real crystal orders would depend on its anisotropy and on quantum fluctuations, which are left out. In a ferrimagnet the Curie–Weiss temperature describes only the susceptibility far above the transition, and says little about the transition itself. But the spins that order there have next to no net moment, which lies on others that would order lower, so that is no Curie temperature.", "The magnons are from linear spin-wave theory without anisotropy, and some spins twist almost freely, at least in one direction, so no stiffness is given for the long waves.", "The remaining notes are on the crystal's structure and ground state.", "Another structure of this formula, one from the Materials Project in space group Pc, lies 7 meV per atom below the crystal.", "The magnetic order is undecided, since the lowest states are too close to rank with confidence."]}, "run_times": {"this_property": ["r²SCAN+U+rVV10 single point, 23 runs (spin-polarised): from 16 s (30 atoms, 32 k-points) to 1.9 min (60 atoms, 16 k-points) on 16 vCPUs, summing to 17 min.", "UppASD, classical Heisenberg Monte Carlo temperature scan with the model's ground state and spin waves (4 spins and 4 couplings per cell, supercells of some thousands of spins): 65 s on 16 vCPUs (AMD EPYC).", "Together these used 4.9 vCPU-hours."]}}